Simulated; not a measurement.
{"formula": "Ag2MgO4", "space_group": "I4_1/a", "property": "electronic permittivity and Born charges", "method": {"name": "HSE06 perturbation theory, with the ions held, on the structure from r²SCAN", "program": "dft", "known_error": "In our tests of HSE06 on 19 crystals without moments, the electronic permittivity was typically 2% from the measured one, and at worst 35% too low."}, "notes": ["The indices and the reflectance, at normal incidence, hold well below the gap and above the vibrations, and the polarisability is by Clausius and Mossotti's relation. A single permittivity is a mean over directions, and the single index and the reflectance follow from the mean electronic permittivity. The principal indices are listed lowest first, and the birefringence is their spread.", "Tensors have x along a and y in the plane of a and b, and a Born tensor is that of the atom at its site's listed position, with a row for each direction of the field.", "The remaining notes are on the crystal's structure and ground state.", "In our tests on oxides and fluorides of Cu or Ag that is beyond divalent, the gap in r²SCAN was typically 45 to 65% narrower than HSE06's, which may itself be too wide."], "caution": "Some of these results are doubtful; see the notes after them.", "values": {"electronic_permittivity": 7.51, "refractive_index": 2.74, "principal_refractive_indices": [2.552, 2.552, 3.082], "birefringence": 0.531, "reflectance_below_the_gap": 0.216, "electronic_polarisability_Å3_per_formula_unit": 13.0, "electronic_permittivity_tensor": [[6.51, 0, 0], [0, 6.51, 0], [0, 0, 9.5]], "born_charges_e": [{"site": "Ag", "mean": 2.27, "tensor": [[3.14, 0.56, -0.3], [0.57, 0.84, 0.53], [0.53, -0.15, 2.83]]}, {"site": "Mg", "mean": 2.46, "tensor": [[2.58, -0.23, 0], [0.23, 2.58, 0], [0, 0, 2.22]]}, {"site": "O", "mean": -1.75, "tensor": [[-1.45, 0.3, 0.86], [0.18, -1.83, -0.77], [0.63, -0.59, -1.97]]}]}, "structure": {"origin_choice": 2, "cell": {"a": 5.626, "c": 10.077}, "sites": [["Ag", "8c", 0, 0, 0], ["Mg", "4b", 0, 0.25, 0.625], ["O", "16f", 0.1757, 0.0654, 0.8303]], "relaxed_in": "r²SCAN", "starting_structure": "a calculated one from the Alexandria database"}, "ground_state": {"method": "r²SCAN", "program": "dft", "energy_above_hull_meV_per_atom": 88, "magnetic_order": "none"}, "notes_on_the_results": {"notes": ["Where the gap without exact exchange is narrow or closed, as it is here, HSE06's electronic permittivity can be far off.", "The structure's stability wasn't tested in HSE06. In r²SCAN a vibration at Γ is imaginary, at 61i cm⁻¹."]}, "run_times": {"this_property": ["HSE06 single point (14 atoms, 4×4×4 k-mesh): 23 s on 16 vCPUs (AMD EPYC).", "HSE06 DFPT permittivity and Born charges with their ground state (14 atoms, 4×4×4 k-mesh, further k-points of its own for the field's response): 55 s on 16 vCPUs (AMD EPYC).", "Together these used 21 vCPU-minutes."]}}